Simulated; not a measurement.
{"formula": "Mg2Ge3O8", "space_group": "C2/m", "property": "point defect", "of": {"defect": "interstitial H"}, "method": {"name": "HSE06 supercell at one k-point, with the atoms held where r²SCAN left them after a search in PBEsol, and corrected for its size", "program": "VASP 6.6.1, with our DFT code for the band gap and the permittivities, and pydefect 0.10.1 for the correction", "known_error": "This sort of defect wasn't checked systematically, but donors' levels deeper than 0.1 eV were 0.3 eV from measured ones on average, and anion vacancies' 0.5 eV."}, "notes": ["Charges from +1 to −1 were calculated, in a supercell of 78 atoms whose images lie 9.8 Å apart. There, at one mean-value k-point, away from Γ, VASP relaxed eleven defect structures with PBEsol, and then, with r²SCAN, the best at each charge that the defect held. A relaxation stops, often at its first step in the second functional, once it is predicted to gain under 4 meV more in the first or 8 meV in the second, and that gain is counted. One that runs out of steps may have up to 50 meV left. The size correction (after Kumagai and Oba) uses a static permittivity of 7.5 to 10.8 by axis.", "Only its likeliest places were calculated, so a lower one may have been missed. Only the nearest neighbours are listed, so longer bonds may be left out.", "The remaining notes are on the crystal's structure and ground state.", "The gap in r²SCAN is typically 20 to 30% too narrow, by our tests."], "caution": "Some of these results are doubtful; see the notes after them.", "values": {"host_band_gap_eV": 5.32, "stable_charges": null, "transition_levels": [{"charges": "+1/-1", "above_valence_band_eV": null, "below_conduction_band_eV": null}]}, "structure": {"cell": {"a": 9.912, "b": 5.691, "c": 4.882, "beta": 102.67}, "sites": [["Mg", "4i", 0.2874, 0, 0.8953], ["Ge", "2a", 0, 0, 0], ["Ge", "4h", 0, 0.2603, 0.5], ["O", "4i", 0.0999, 0, 0.3728], ["O", "4i", 0.3946, 0, 0.5992], ["O", "8j", 0.1135, 0.2262, 0.8697]], "relaxed_in": "r²SCAN", "starting_structure": "a calculated one from the Alexandria database"}, "ground_state": {"method": "r²SCAN", "program": "our DFT code", "energy_above_hull_meV_per_atom": 37, "magnetic_order": "none"}, "notes_on_the_results": {"notes": ["VASP then ran HSE06 on three of the defect's structures and on the perfect cell, with the atoms held. Those are the states that were stable in r²SCAN or might become so, and the hybrid hasn't tested any other charge. The valence-band top is the perfect cell's highest level, moved by r²SCAN's step from its k-point to the true top, and the gap of 5.3 eV is HSE06's by our DFT code.", "As the Fermi level rises through the gap, the defect's charge seems to go from +1 to −1. (+1/−1) isn't settled: at a charge of 0, the study in r²SCAN, with self-interaction taken out, traps its electron, and the hybrid binds it less than that study does, and by under 0.6 eV if at all, on a structure from that study. Whatever that state's energy, the charges +1 and −1 cross 5.11 eV above the valence-band top and 0.20 eV below the conduction-band bottom, so the donor level is at least that deep. The charge of −1 may not be stable at all, since the state at a charge of 0 may lie lower.", "Counting from the valence-band top, the study from r²SCAN's energies, in the same gap, has (+1/0) at 4.73 eV. That study's energy at a charge of 0 isn't plain r²SCAN's, whose self-interaction tends to spread a carrier. The trapped electron's energy is taken from its orbital, as calculated in the same structure without that carrier. Not all of that study's levels are settled.", "At a charge of +1, it has 1 O at 1.03 Å. At a charge of −1, it has 1 Ge at 1.48 Å, and one O atom has moved 0.9 Å away from it.", "With self-interaction taken out, the study in r²SCAN traps an electron 0.59 eV from the conduction-band bottom, at a charge of 0. Methods can differ by half an eV or more on such a carrier, even on one structure.", "These further numbers aren't settled. A state at a charge of 0 isn't counted, since a carrier is bound less than in r²SCAN with its self-interaction taken out. If it is counted, then by HSE06's own states, at +1, 0 and −1, (+1/0) lies 0.11 eV inside the conduction band.", "No starting structure put a second electron into the first one's distortion, so a state with two may lie lower than any here, which would deepen its level or add one.", "HSE06 often makes so wide a gap too narrow, by a few tenths of an eV or, in the widest, by over 2 eV, so levels may lie further from one edge or both than is given, and one just inside the true gap may be missed."]}, "run_times": {"this_property": ["Our DFT code, r²SCAN single point (13 atoms, 64 k-points): 5 s on 4 vCPUs (AMD EPYC 9R45).", "Our DFT code, HSE06 single point with band energies (13 atoms, 48 k-points, bands at 1 k-point): 29 s on 16 vCPUs (AMD EPYC).", "Our DFT code, r²SCAN single point with band energies (13 atoms, 150 k-points, bands at 4 k-points): 8 s on 4 vCPUs (Intel Xeon Platinum 8488C).", "Our DFT code, r²SCAN DFPT Γ-point phonons, permittivity and Born charges with their ground state (13 atoms, 64 k-points, further k-points of its own for the field's response): 82 s on 4 vCPUs (Intel Xeon Platinum 8259CL).", "pydefect, finite-size charge corrections, 17 runs: 2 to 3 s each on 4 vCPUs, summing to 38 s.", "Its runs, timed or not, include those on the perfect crystal, and the semilocal search for the defect's structures."]}}